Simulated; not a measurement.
{"formula": "CdIn4As4S", "space_group": "R3m", "property": "point defect", "of": {"defect": "Gd on Cd's site"}, "method": {"name": "HSE06 supercell at one k-point, with the atoms held where r²SCAN+rVV10 left them after a search in PBEsol, and corrected for its size, with the 4f electrons of Gd held in the core, as many as Gd³⁺ has", "program": "VASP 6.6.1, with our DFT code for the band gap and the permittivities, and pydefect 0.10.1 for the correction", "known_error": "This sort of defect wasn't checked systematically, but donors' levels deeper than 0.1 eV were 0.3 eV from measured ones on average, and anion vacancies' 0.5 eV; any level at which the 4f shell of Gd gains or loses an electron is missing, and so is any charge that needs one."}, "notes": ["Charges from +1 to −1 were calculated, in a supercell of 70 atoms whose images lie 11.3 Å apart. There, at one mean-value k-point, away from Γ, VASP relaxed eleven defect structures with PBEsol, and then, with r²SCAN+rVV10, the best at each charge that the defect held. A relaxation stops, often at its first step in the second functional, once it is predicted to gain under 4 meV more in the first or 8 meV in the second, and that gain is counted. One that runs out of steps may have up to 50 meV left. The size correction (after Kumagai and Oba) uses a static permittivity of 12.6 to 12.9 by axis, from our DFT code's perturbation theory with r²SCAN. That functional gives this crystal a direct gap of only 0.19 eV, so the permittivity is a rough one, from a coarse k-mesh that avoids the points of high symmetry.", "A shallow level's depth isn't the hybrid's own, since the model takes its mass and permittivity from the study in r²SCAN."], "caution": "Some of these results are doubtful; see the notes after them.", "values": {"host_band_gap_eV": 0.47, "stable_charges": [1, 0], "transition_levels": [{"charges": "+1/0", "above_valence_band_eV": 0.47, "below_conduction_band_eV": 0.0, "kind": "shallow donor"}]}, "structure": {"cell": {"a": 4.275, "c": 52.262}, "sites": [["Cd", "3a", 0, 0, 0], ["In", "3a", 0, 0, 0.1996], ["In", "3a", 0, 0, 0.3983], ["In", "3a", 0, 0, 0.6003], ["In", "3a", 0, 0, 0.7988], ["As", "3a", 0, 0, 0.1489], ["As", "3a", 0, 0, 0.5496], ["As", "3a", 0, 0, 0.7481], ["As", "3a", 0, 0, 0.9504], ["S", "3a", 0, 0, 0.3504]], "relaxed_in": "r²SCAN+rVV10", "starting_structure": "a calculated one from the Materials Project"}, "ground_state": {"method": "r²SCAN+rVV10", "program": "our DFT code", "energy_above_hull_meV_per_atom": 13, "magnetic_order": "none"}, "notes_on_the_results": {"notes": ["VASP then ran HSE06 on two of the defect's structures and on the perfect cell, with the atoms held. Those are the states that were stable in r²SCAN or might become so, and the hybrid hasn't tested any other charge. The valence-band top is the perfect cell's highest level, moved by r²SCAN's step from its k-point to the true top, and the gap of 0.5 eV is HSE06's by our DFT code.", "As the Fermi level rises through the gap, the defect's charge goes from +1 to 0. (+1/0) is shallow: no deeper state of its electron was found, and a hydrogen-like model with a calculated band mass of 0.059 free-electron masses binds it by under 0.01 eV. No negative state was found to be stable in the gap.", "Counting from the valence-band top, the study from r²SCAN+rVV10's energies, in the same gap, has (+1/0) shallow, under 0.01 eV from the conduction-band bottom by a hydrogen-like model.", "At a charge of +1, it has 3 S at 2.67 Å and 1 As at 2.77 Å, where Cd had 1 As at 2.59 Å and 3 S at 2.62 Å.", "In HSE06 some of the charge is in a band at a charge of 0, so that state is left out.", "The 4f electrons of Gd are held in the core, so any band edge, level or trapping that they would bring is left out. At a charge of −1 the extra electrons spread widely from each of the search's usual starting structures that settled in PBEsol, whose conduction band lies too low. So four distorted starting structures were relaxed again at a k-point where that band lies 0.28 eV higher. The lowest structure that kept those electrons localised was relaxed in r²SCAN+rVV10 at the usual k-point, and kept them there too.", "These further numbers aren't settled. A state at a charge of 0 isn't counted, since some of the charge is in a band. If it is counted, then by HSE06's own states, at +1 and 0, (+1/0) lies 1.23 eV inside the conduction band. The energy of so spread an electron depends on the cell. At its one k-point, the perfect crystal's lowest empty level lies 1.43 eV above the conduction-band bottom, and the electron gains up to 0.07 eV by exchange with itself.", "With so narrow a gap in r²SCAN the bands are far from parabolic, so the band mass is rough, and so is a shallow level's depth. Only the nearest neighbours are listed, so longer bonds may be left out.", "The remaining notes are on the crystal's structure and ground state.", "In r²SCAN+rVV10, a gap as narrow as this crystal's is often half the real one, or less."]}, "run_times": {"this_property": ["Our DFT code, r²SCAN single point, 2 runs (10 atoms): 8 s (49 k-points) and 16 s (169 k-points) on 4 vCPUs (AMD EPYC).", "Our DFT code, r²SCAN single point with band energies, 4 runs (10 atoms, 100 k-points): from 12 s (bands at 8 k-points) to 32 s (bands at 55 k-points) on 4 vCPUs, summing to 70 s.", "Our DFT code, HSE06 single point (10 atoms, 64 k-points): 59 s on 16 vCPUs (AMD EPYC).", "Our DFT code, HSE06 single point with band energies (10 atoms, 64 k-points, bands at 3 k-points): 1.8 min on 16 vCPUs (AMD EPYC).", "Our DFT code, r²SCAN DFPT permittivity and Born charges with their ground state (10 atoms, 25 k-points): 3.0 min on 4 vCPUs (AMD EPYC 9R45).", "Our DFT code, r²SCAN DFPT Γ-point phonons with their ground state (10 atoms, 25 k-points): 42 min on 4 vCPUs (Intel Xeon 6975P-C).", "pydefect, finite-size charge corrections, 12 runs: 2 to 3 s each on 4 vCPUs (AMD EPYC), summing to 25 s.", "Its runs, timed or not, include those on the perfect crystal, and the semilocal search for the defect's structures."]}}